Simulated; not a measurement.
{"formula": "C7H7ClO4", "space_group": "P-1", "property": "refractive index and optical absorption", "method": {"name": "r²SCAN+rVV10 by independent particles, moved to HSE06's gap, without excitons, local fields, phonons or spin–orbit coupling", "program": "dft", "known_error": "In our tests on three crystals of molecules or rare-gas atoms the refractive index was 6 to 9% too high, partly because their relaxed cells are denser than the measured ones."}, "notes": ["Local fields, which are strong in a molecule or a molecular ion, would lower the index most along its bonds, and can halve the birefringence, though they hardly changed a carbonate's.", "The onsets rest on HSE06's gap, which is too narrow in such crystals, and leave out excitons, which lower a real edge and so take back much of that error, or reverse it. In our two tests, that gap lay 0.3 and 0.4 eV above the measured edge of absorption.", "Coordinates of k are in the reciprocal axes of the conventional cell.", "The remaining notes are on the crystal's structure and ground state.", "In a crystal of molecules, the gap in r²SCAN+rVV10 was typically 35 to 45% narrower than by G₀W₀ in our tests."], "caution": "Some of these results are doubtful; see the notes after them.", "values": {"refractive_index_at_long_wavelengths": 1.77, "electronic_permittivity": 3.12, "refractive_index_at_589_nm": 1.82, "refractive_index_at_589_nm_by_polarisation": {"at 26° from a": 1.5, "at 14° from b": 1.91, "at 18° from c": 2.0}, "birefringence_at_long_wavelengths": 0.449, "birefringence_at_589_nm": 0.502, "abbe_number": 19, "onset_of_direct_absorption_at_1_per_μm_eV": 3.8, "onset_above_band_gap_eV": 0.18, "onset_of_direct_absorption_at_10_per_μm_eV": 3.93, "direct_absorption_at_589_nm_per_μm": 0, "efficiency_of_an_ideal_solar_cell_0.5_μm_thick_by_direct_absorption_percent": 0.3}, "structure": {"cell": {"a": 3.636, "b": 8.094, "c": 12.928, "alpha": 81.23, "beta": 87.25, "gamma": 82.6}, "sites": [["C", "2i", -0.0058, 0.2509, 0.256], ["C", "2i", 0.0437, 0.9195, 0.7076], ["C", "2i", 0.0907, 0.6817, 0.8476], ["C", "2i", 0.1328, 0.3539, 0.326], ["C", "2i", 0.159, 0.0202, 0.775], ["C", "2i", 0.2067, 0.7834, 0.9128], ["C", "2i", 0.2385, 0.9525, 0.8774], ["H", "2i", 0.0622, 0.5511, 0.8756], ["H", "2i", 0.1198, 0.1003, 0.4259], ["H", "2i", 0.1874, 0.1511, 0.7462], ["H", "2i", 0.2782, 0.5708, 0.3386], ["H", "2i", 0.2888, 0.7953, 0.4039], ["H", "2i", 0.327, 0.0317, 0.9293], ["H", "2i", 0.4304, 0.3383, 0.5337], ["O", "2i", 0.0333, 0.0102, 0.3917], ["O", "2i", 0.174, 0.5083, 0.2856], ["O", "2i", 0.2097, 0.2946, 0.4183], ["O", "2i", 0.444, 0.6889, 0.3999], ["Cl", "2i", 0.3165, 0.7004, 0.0412]], "relaxed_in": "r²SCAN+rVV10", "starting_structure": "a measured one from the Crystallography Open Database"}, "ground_state": {"method": "r²SCAN+rVV10", "program": "dft", "energy_above_hull_meV_per_atom": 173, "magnetic_order": "none"}, "notes_on_the_results": {"notes": ["Every transition is moved up by 0.79 eV, which makes the least direct gap 3.80 eV, as in HSE06. The band gap in HSE06 is 3.62 eV, and without phonons nothing is absorbed between the two.", "The transition across r²SCAN+rVV10's least direct gap, at the zone-boundary point k = (0, 0.5, 0.5), is weak: its Kane energy 2|p|²/m is 0.38 eV, as a mean over polarisations. The first transition at that point whose mean Kane energy is 1 eV or more lies 1.37 eV higher.", "Some polarisation reaches 1 per μm at 3.80 eV, but from 4.59 to 5.08 eV none does, and only at 5.17 eV do they all. The first polarisation lies at 20° from b and the last at 24° from b, 28° apart. In between, the strongest absorption falls back to 0.00 per μm, at 4.71 eV.", "Up to 11 eV, the mean ε₂, smoothed by 0.1 eV, has peaks of 1.8 at 4.2 eV, 6.2 at 5.2 eV, 4.6 at 6.6 eV and 0.76 at 8.0 eV.", "A weaker band lies below the main absorption, and the onset at 1 per μm may be either's.", "The remaining notes are on the crystal's structure and ground state.", "Its volume ends 5% smaller than in the measured structure from which it began. The calculation leaves out thermal and zero-point expansion."]}, "run_times": {"this_property": ["HSE06 single point with band energies (38 atoms, 30 k-points, bands at 6 k-points): 40 s on 16 vCPUs (AMD EPYC).", "r²SCAN+rVV10 single point with independent-particle optics (38 atoms, 48 k-points, 12-point k-mesh for the optics, 158 bands, k·p interpolation between the k-points): 21 s on 16 vCPUs (AMD EPYC).", "r²SCAN+rVV10 single point with independent-particle optics (38 atoms, 48 k-points, 1 k-point for the optics, 54 empty bands): 19 s on 16 vCPUs (AMD EPYC).", "Together these used 21 vCPU-minutes."]}}